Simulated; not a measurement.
{"formula": "CoV2Se4", "space_group": "C2/m", "property": "surface energy and band edges", "of": {"face": "(4 0 -1)", "termination": "Co0.5Se0.5 (out of CoSe2), with half a plane of V at 0.88 Å, half a plane of Se at 1.41 Å, half a plane of Se at 1.84 Å, half a plane of V at 2.37 Å, Co0.5Se1.5 (out of CoSe2) at 3.27 Å and V at 4.15 Å beneath it as cut"}, "method": {"name": "r²SCAN on a slab, with HSE06 for the band edges that are marked so", "program": "dft", "known_error": "Magnets with a gap are untested, and on ten faces of other crystals ionisation energies were on average 0.8 eV too low in r²SCAN and 0.4 eV off in HSE06, and up to 1.7 and 1.1 too low."}, "notes": ["The slab was started in the crystal's magnetic order, and no other was tried at the face.", "The band edges given are the crystal's own.", "The surface stress is rough: in our test on one face of a metal, it went from 0.8 to 1.9 N/m with the mesh and the thickness.", "The moments are sizes, for each element's outermost atoms, however deep those lie. Each is within a sphere whose radius is about 0.4 of its atom's shortest bond, so a change in that bond at the face changes the value by that alone.", "The cut isn't flat, but goes round some atoms.", "The cut breaks 7.4 Co–Se (2.51 to 2.60 Å) and 5.0 V–Se (2.66 Å) bonds per nm², besides 2.5 Co–V (2.99 Å) contacts, for the two new faces together.", "The slab's atoms weren't shaken in DFT, so any distortion that orders the orbitals at the face may have been missed. In our tests with a U on six faces whose ions have a choice of orbitals, shaking lowered two surface energies, by 12 and 23%.", "The slab is bare and stoichiometric. A learned potential (PET-OMat) chose its cut and starting positions, from which r²SCAN relaxed it, with its middle held. A reconstruction may have been missed.", "The remaining notes are on the crystal's structure and ground state.", "r²SCAN's large moments can open a gap in a chalcogenide or pnictide of Fe, Co or Ni that is really a metal, as FeSe is, though a real gap may also be over twice as wide.", "r²SCAN can choose the wrong magnetic order, or give one to a crystal that really has none."], "caution": "Some of these results are doubtful; see the notes after them.", "structure": {"cell": {"a": 13.133, "b": 3.644, "c": 6.221, "beta": 117.33}, "sites": [["Co", "2a", 0, 0, 0], ["V", "4i", 0.2549, 0, 0.2926], ["Se", "4i", 0.115, 0, 0.4517], ["Se", "4i", 0.3645, 0, 0.0247]], "relaxed_in": "r²SCAN", "starting_structure": "a calculated one from the Materials Project", "slab": {"atoms": 84, "thickness_A": 19.6, "surface_cell": {"a": 3.64, "b": 22.17, "gamma": 90.0}}}, "values": {"surface_energy_J_per_m2": 0.57, "ionisation_energy_eV": 4.65, "electron_affinity_eV": 4.53, "ionisation_energy_hse06_eV": 5.02, "electron_affinity_hse06_eV": 4.07, "work_function_eV": 4.73, "gap_at_face_eV": 0.0, "tensile_surface_stress_averaged_over_directions_N_per_m": 0.5, "outer_atoms_move_out_from_slab_middle_A": {"Co": -0.38, "Se": 0.02}, "moment_within_spheres_of_topmost_atoms_μB": {"Co": 1.97, "V": 1.57}, "their_moment_within_spheres_in_the_crystal_μB": {"Co": 2.27, "V": 1.72}}, "ground_state": {"method": "r²SCAN", "program": "dft", "energy_above_hull_meV_per_atom": 19, "magnetic_order": "antiferromagnetic", "kind_of_order_is_decided_in_this_method": false}, "notes_on_the_results": {"notes": ["The slab has no gap. That may be because its faces have states of their own, but also because its d or f electrons have filled other orbitals than in the crystal, so all its values are doubtful.", "HSE06 was run on a mesh that is coarse for a slab with no gap, so its band edges are less sure.", "In HSE06 the crystal and the slab may have their open shells in different states, so its band edges are less sure.", "The remaining notes are on the crystal's structure and ground state.", "The magnetic order is undecided, since the lowest states are too close to rank with confidence."]}, "run_times": {"this_property": ["The learned potential PET-OMat, first guess at the structure, which DFT may not use (14 atoms): 9 s on 4 vCPUs (AMD EPYC).", "The learned potential PET-OMat, screening and relaxations of candidate slabs, 4 runs: from 39 s (at most 130 atoms, 1 face) to 3.0 min (at most 96 atoms, 14 faces) on 16 vCPUs, summing to 8.0 min.", "r²SCAN relaxation in a fixed cell, 8 runs (spin-polarised, cell with vacuum): from 32 s (14 atoms, 28 k-points, 6 steps) to 10 min (84 atoms, 20 k-points, 5 steps) on 16 vCPUs (AMD EPYC), summing to 31 min.", "r²SCAN single point, 12 runs (spin-polarised): from 29 s (14 atoms, 64 k-points, cell with vacuum) to 12 min (84 atoms, 45 k-points, cell with vacuum) on 16 vCPUs (AMD EPYC), summing to 35 min.", "r²SCAN single point (14 atoms, 15 k-points, spin-polarised, cell with vacuum): 45 s on 4 vCPUs (AMD EPYC).", "r²SCAN single point with band energies, 3 runs (spin-polarised): from 16 s (14 atoms, 100 k-points, bands at 1 k-point) to 5.1 min (42 atoms, 75 k-points, bands at 21 k-points, cell with vacuum) on 16 vCPUs (AMD EPYC), summing to 7.7 min.", "r²SCAN single point with band energies (14 atoms, 36 k-points, bands at 1 k-point, spin-polarised): 27 s on 4 vCPUs (AMD EPYC).", "HSE06 single point with band energies, 2 runs (14 atoms, 36 k-points, bands at 6 k-points, spin-polarised): 85 s to 2.3 min each on 16 vCPUs (AMD EPYC).", "PBEsol+U single point, 6 runs (14 atoms, 15 k-points, spin-polarised): 10 to 22 s each on 4 vCPUs (AMD EPYC), summing to 94 s.", "PBEsol+U search for the lowest filling of the orbitals (14 atoms, 15 k-points, spin-polarised, light settings): 3.5 min on 4 vCPUs (AMD EPYC).", "HSE06 single point, 2 runs (spin-polarised, cell with vacuum): 3.2 min (14 atoms, 15 k-points) and 30 min (28 atoms, 12 k-points) on 16 vCPUs (AMD EPYC).", "HSE06 single point (56 atoms, 6 k-points, spin-polarised, cell with vacuum): 20 min on 32 vCPUs (AMD EPYC).", "Together these used 43 vCPU-hours.", "These runs were for 3 cuts of its faces together."]}}